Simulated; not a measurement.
{"formula": "K2AgSb", "space_group": "Cmcm", "property": "dielectric response", "method": {"name": "r²SCAN perturbation theory for the field, and r²SCAN+rVV10 finite displacements for the vibrations, at 0 K", "program": "dft", "known_error": "In our tests against measurements, in r²SCAN, electronic permittivities over 5, in transition metals' compounds, were typically 16% too high (12 crystals), and static ones under 20 in those compounds were 13% off (10, mostly measured at room temperature)."}, "notes": ["In our tests on crystals that have gaps under 1.5 eV and no Pb or Bi, the electronic permittivity was up to 40% off.", "The indices and the reflectance, at normal incidence, hold well below the gap and above the vibrations, and the polarisability is by Clausius and Mossotti's relation. A single permittivity is a mean over directions, and the single index and the reflectance follow from the mean electronic permittivity. The principal indices are listed lowest first, and the birefringence is their spread.", "Tensors have x along a and y in the plane of a and b, and a Born tensor is that of the atom at its site's listed position, with a row for each direction of the field.", "The listed frequencies are harmonic, at Γ and transverse, with each degenerate set given once. Stability away from Γ wasn't calculated.", "The values leave out spin–orbit coupling.", "The remaining notes are on the crystal's structure and ground state.", "The gap in r²SCAN+rVV10 is typically 20 to 30% too narrow, by our tests."], "values": {"static_permittivity": 10.4, "electronic_permittivity": 6.57, "ionic_permittivity": 3.83, "refractive_index": 2.56, "principal_refractive_indices": [2.222, 2.68, 2.754], "birefringence": 0.532, "reflectance_below_the_gap": 0.192, "electronic_polarisability_Å3_per_formula_unit": 20.7, "static_permittivity_tensor": [[7.64, 0, 0], [0, 12.8, 0], [0, 0, 10.7]], "electronic_permittivity_tensor": [[4.94, 0, 0], [0, 7.18, 0], [0, 0, 7.59]], "born_charges_e": [{"site": "K", "mean": 1.07, "tensor": [[1.12, 0.06, 0], [0.22, 1.1, 0], [0, 0, 0.98]]}, {"site": "Ag", "mean": 0.16, "tensor": [[-0.58, 0, 0], [0, 0.59, -0.62], [0, -1.21, 0.48]]}, {"site": "Sb", "mean": -2.29, "tensor": [[-1.66, 0, 0], [0, -2.79, 0], [0, 0, -2.43]]}], "infrared_active_frequencies_cm-1": [61, 63, 63, 81, 90, 99, 124, 124, 167, 195], "permittivity_that_each_adds": [0.17, 0.02, 0.11, 1.56, 0.76, 0.29, 0.0, 0.5, 0.27, 0.15], "other_optical_frequencies_cm-1": [57, 62, 75, 85, 97, 99, 100, 121, 124, 137, 152], "highest_polar_longitudinal_frequency_cm-1": 203}, "structure": {"cell": {"a": 10.384, "b": 8.283, "c": 6.199}, "sites": [["K", "8g", 0.1719, 0.3526, 0.25], ["Ag", "4a", 0, 0, 0], ["Sb", "4c", 0, 0.7338, 0.25]], "relaxed_in": "r²SCAN+rVV10", "starting_structure": "a measured one from the Crystallography Open Database"}, "ground_state": {"method": "r²SCAN+rVV10", "program": "dft", "energy_above_hull_meV_per_atom": 0, "magnetic_order": "none"}, "notes_on_the_results": {"notes": ["Of the 3.83 that the ions add to the mean permittivity, 1.56 comes from the vibration at 81 cm⁻¹ (kinetic energy 76% K, 13% Ag and 11% Sb), 0.76 from that at 90 cm⁻¹ (67% K, 17% Sb and 16% Ag) and 0.50 from that at 124 cm⁻¹ (65% K and 34% Sb). The lowest vibration that adds 0.1 or more is at 61 cm⁻¹ (86% Ag and 13% Sb), and adds 0.17. The polar vibrations' mean frequency, weighted by what each adds and taken over inverse squares, is 89 cm⁻¹.", "The lowest optical vibration's kinetic energy is 100% Ag, and the highest one's 61% Ag and 37% Sb.", "The structure's symmetry forbids piezoelectricity.", "The remaining notes are on the crystal's structure and ground state.", "The crystal's relaxation began in space group C222_1 with 8 atoms in the primitive cell, and ended within 0.03 Å of the higher symmetry of space group Cmcm."]}, "run_times": {"this_property": ["r²SCAN+rVV10 finite-difference Γ-point phonons with their ground state (8 atoms, 72 k-points): 39 s on 16 vCPUs (AMD EPYC).", "r²SCAN DFPT permittivity and Born charges with their ground state (8 atoms, 72 k-points, 480-point k-mesh for the density and further k-points of its own for the field's response): 76 s on 16 vCPUs (AMD EPYC).", "Together these used 31 vCPU-minutes."]}}